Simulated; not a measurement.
{"formula": "Zr2Se3S3", "space_group": "Pm", "property": "large polarons", "method": {"name": "r²SCAN+rVV10, by Fröhlich's model and Feynman's solution of it, from the band masses, the Born charges and the vibrations at Γ, with the response to a field in r²SCAN", "program": "dft", "known_error": "In our tests on six simple semiconductors and halides, the electrons' coupling lay within 20% of the value that follows from measurements in five (listed by Devreese, arXiv:cond-mat/0004497) and was half of it in CuCl (whose measured phonon we took from memory), and holes, edges of d or f bands and compounds of Pb, Bi or Po weren't tested."}, "notes": ["Spin–orbit coupling is left out. Where an edge is made of the levels of Se, other than s levels, it can change that carrier's mass severalfold, and the other values change with the mass.", "Masses are in electron masses, at the polar phonons' energy from each band edge, and α is the Fröhlich coupling. The model leaves out short-range forces, which can trap a carrier whatever its α.", "Here k is in the reciprocal vectors of the cell that is given."], "caution": "Some of these results are doubtful; see the notes after them.", "values": {"electron_frohlich_coupling": 0.573, "electron_polaron_binding_meV": 18, "electron_polaron_mass_m_e": 0.85, "hole_frohlich_coupling": 0.499, "hole_polaron_binding_meV": 16, "hole_polaron_mass_m_e": 0.55, "mean_longitudinal_polar_phonon_meV": 31}, "structure": {"cell": {"a": 5.344, "b": 3.707, "c": 9.338, "beta": 97.82}, "sites": [["Zr", "1a", 0, 0, 0], ["Zr", "1b", 0.4259, 0.5, 0.6782], ["Se", "1a", 0.1746, 0, 0.495], ["Se", "1a", 0.4753, 0, 0.8962], ["Se", "1b", 0.9498, 0.5, 0.7826], ["S", "1a", 0.5941, 0, 0.5193], ["S", "1b", 0.2358, 0.5, 0.1633], ["S", "1b", 0.8482, 0.5, 0.1671]], "relaxed_in": "r²SCAN+rVV10", "starting_structure": "a calculated one from the Materials Project"}, "ground_state": {"method": "r²SCAN+rVV10", "program": "dft", "energy_above_hull_meV_per_atom": 50, "magnetic_order": "none"}, "notes_on_the_results": {"notes": ["ε∞ is 7.91 and ε₀ is 10.9, and 1/ε∞ − 1/ε₀, as a mean over directions, is 0.0310. The longitudinal polar modes that screen most lie between 21 and 36 meV.", "Electrons, at the zone-boundary point k = (0, 0, 0.5): the conductivity mass is 0.74, and α uses ⟨√m⟩² = 0.89. Summed over the polar modes, α is 0.57, and with a mean phonon of 31 meV the length √(ħ/2mω) is 11.7 Å. The polaron is bound by 18.1 meV, and its mass is 0.85. With the band's anisotropy, the coupling is taken to add to the polaron's mass as α = 0.79 would in a round band. By direction and band, the masses run from about 0.36 to 2.5 or more, so one mass stands for them only roughly. Another valley at the zone-boundary point k = (0.5, 0, −0.5), 0.06 eV further from the gap, is left out.", "Holes, at Γ: the conductivity mass is 0.46, and α uses ⟨√m⟩² = 0.76. Summed over the polar modes, α is 0.50, and with a mean phonon of 31 meV the length √(ħ/2mω) is 12.6 Å. The polaron is bound by 15.7 meV, and its mass is 0.55. With the band's anisotropy, the coupling is taken to add to the polaron's mass as α = 0.96 would in a round band. By direction and band, the masses run from about 0.16 to 3.2 or more, so one mass stands for them only roughly.", "With so narrow a calculated gap, ε∞ and a light band's mass can be far off, and the polarons' values with them.", "The remaining notes are on the crystal's structure and ground state.", "At its size, the gap in r²SCAN+rVV10 is typically 20 to 40% too narrow, by our tests, and can be under half the real one."]}, "run_times": {"this_property": ["r²SCAN+rVV10 finite-difference Γ-point phonons with their ground state (8 atoms, 126 k-points): 8.0 min on 4 vCPUs (Intel Xeon Platinum 8488C).", "r²SCAN DFPT permittivity and Born charges with their ground state (8 atoms, 126 k-points, 480-point k-mesh for the density and further k-points of its own for the field's response): 92 s on 16 vCPUs (AMD EPYC).", "r²SCAN+rVV10 single point with band energies, 2 runs (8 atoms, 126 k-points, bands at 105 k-points): 15 to 20 s each on 16 vCPUs (Intel Xeon).", "r²SCAN+rVV10 single point with band energies, 5 runs (8 atoms, 126 k-points): from 19 s (bands at 10 k-points) to 30 s (bands at 42 k-points) on 4 vCPUs (Intel Xeon), summing to 2.0 min.", "Together these used 74 vCPU-minutes."]}}